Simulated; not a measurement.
{"material": "amorphous Hf₀.₆Pr₀.₄O₁.₃₁N₀.₃₃ on monolayer MoSe₂", "family": "amorphous insulators on monolayer channels", "design": {"channel": "MoSe2", "host": "Hf", "guest": "Pr", "share": 0.4, "nitrogen": 0.2}, "what": "one periodic stack of amorphous Hf₀.₆Pr₀.₄O₁.₃₁N₀.₃₃ and monolayer MoSe₂, with two interfaces", "formula": "Hf27Mo12Pr18H8N16O61Se24", "method": "A stack is periodic, with one perfect trigonal prismatic sheet of 12 formula units between the two faces of a film of the insulator. The film was melted and quenched alone by the learned potential PET-MAD, with every mass set to 25 u, and four hydrogens on each face, which extra anions balance (two H₂O in an oxide). Restraints kept it within 21 Å, the anions apart, and each hydrogen on an anion near its face. That potential, with D3's dispersion, laid the sheet on the film and set the stack's height. Then r²SCAN+rVV10 relaxed its atoms for up to about eight steps at Γ, and r²SCAN at one other k-point lined up the sheet and the film's middle by the potentials at their atoms. The insulator's edges are medians over 6 cells of the glass alone, which PET-MAD quenched and r²SCAN relaxed. They are from PBE0 with 1/ε∞ of exact exchange, in one snapshot of PET-MAD's zero-point and 300 K vibrations. The sheet is cut from the 2H crystal, as r²SCAN+rVV10 relaxes that. Its edges are the free sheet's in HSE06, each moved as spin–orbit coupling moves r²SCAN's. The code is our DFT code, but for the crystal, the spin–orbit shifts and the glass's ε∞, which are VASP's.", "check_against_measurements": {"summary": "This method failed its check, against 20 barriers for holes by photoemission on MoS₂ and WS₂ of one or more layers. A change of insulator was 1.31 eV off (root mean square), where 0.5 was allowed and predicting no change gives 1.28. The values were 1.0 eV off, and the worst, one each of TiO₂ and ZnO, 2.5 eV. Three changes of channel on silica were 0.95 eV off, against 0.57. Six conduction edges by internal photoemission were from 0.4 eV too low to 1.4 eV too high. These figures are from before hydrogen was tethered to the anions in the melt. The channel's gap, which the barrier for electrons subtracts, is unchecked, as are the density, the permittivity and the bonds.", "properties": {}}, "known_limit": "Where our DFT code holds a lanthanide's 4f shell in the core, it uses pslibrary's PAW files with an added f projector. That projector was set by agreement with VASP, so a repeat in VASP isn't wholly independent.", "caveats": ["The barriers rest on the dipoles of the film's faces, which the potential and the assumed amount of hydrogen set, and the standard errors leave that out. The potential feels no long-range field, and nothing keeps a film unpolarised. So a stack's barriers are for the film's middle, between faces whose own can differ by 2 eV. An insulator that is grown on a sheet may meet it quite differently, and its screening of the sheet's gap isn't included.", "A stack has a gap if r²SCAN gives it over 0.3 eV at its one k-point. The others are averaged in, and the mean is unsound if they are the majority.", "The learned potential treated Pr as La. DFT has Pr with its 4f shell in the core, so the edges leave out any 4f levels.", "By our own rule, a cell is partly crystallised if its cations' strongest Bragg peak is over half a perfect crystal's. Glassy ones have 0.15 to 0.4 of it, and some lie between.", "The hybrid's gaps of these glasses can miss those of real films by about 2 eV either way. Silica's is 9.9 eV against a measured 8.9 (Afanas'ev and Stesmans, 2000).", "The quick quench leaves defects in some films, such as molecules of water, or silicon with under four anions."], "this_stack": {"electron_barrier_ev": 2.204, "hole_barrier_ev": 0.394, "r2scan_gap_at_one_k_point_ev": 1.453}, "mean_of_all_stacks": {"electron_barrier_ev": 2.563, "hole_barrier_ev": 0.029, "percent_with_a_gap": 93.75}, "partly_crystallised": false, "strongest_bragg_peak_of_the_cations": 0.394, "closest_pair_across_without_hydrogen": {"atoms": "Se–O", "angstrom": 2.9}, "hydrogens_on_no_anion": 0, "oxygens_with_two_or_more_hydrogens": 0, "quench_ps": 15.0, "structure_from_learned_potential": {"lattice_angstrom": [[11.46, 0.0, 0.0], [-5.73, 9.924, 0.0], [0.0, 0.0, 25.436]], "sites_fractional": [["Mo", 0.1663, 0.6643, 0.066], ["Se", 0.8329, 0.3323, 0.0001], ["Se", 0.8348, 0.3316, 0.1288], ["Mo", 0.3323, 0.9983, 0.0661], ["Se", 0.9983, 0.6658, 0.0019], ["Se", 0.998, 0.6635, 0.1306], ["Mo", 0.1653, 0.1664, 0.0657], ["Se", 0.8299, 0.8306, 0.0032], ["Se", 0.8318, 0.8321, 0.1321], ["Mo", 0.3323, 0.4994, 0.0654], ["Se", 0.9992, 0.1641, 0.0001], ["Se", 0.0007, 0.1671, 0.1314], ["Mo", 0.4995, 0.8303, 0.0658], ["Se", 0.1664, 0.4997, 1.0], ["Se", 0.1661, 0.4985, 0.1308], ["Mo", 0.4985, 0.3319, 0.0661], ["Se", 0.1652, 0.9976, 0.0015], ["Se", 0.1671, 0.001, 0.1312], ["Mo", 0.6641, 0.6637, 0.0672], ["Se", 0.3326, 0.3323, 0.0007], ["Se", 0.3317, 0.3333, 0.1305], ["Mo", 0.835, 0.0001, 0.0665], ["Se", 0.5004, 0.6651, 0.0007], ["Se", 0.4974, 0.6648, 0.1315], ["Mo", 0.666, 0.1656, 0.0651], ["Se", 0.3333, 0.8322, 0.0012], ["Se", 0.3335, 0.8315, 0.1308], ["Mo", 0.8306, 0.4972, 0.0657], ["Se", 0.4983, 0.165, 0.0004], ["Se", 0.4983, 0.1639, 0.1301], ["Mo", 0.9986, 0.8329, 0.0671], ["Se", 0.6646, 0.4985, 0.001], ["Se", 0.6647, 0.4965, 0.1316], ["Mo", 0.0015, 0.3322, 0.065], ["Se", 0.6673, 0.9982, 0.0008], ["Se", 0.6659, 0.9989, 0.1297], ["O", 0.6857, 0.5739, 0.8431], ["Pr", 0.0528, 0.3386, 0.6948], ["Hf", 0.1359, 0.6071, 0.5041], ["O", 0.8615, 0.201, 0.6401], ["O", 0.1379, 0.738, 0.6663], ["O", 0.7514, 0.9486, 0.6971], ["O", 0.3313, 0.0212, 0.8638], ["O", 0.1187, 0.4882, 0.6152], ["N", 0.957, 0.8381, 0.6818], ["O", 0.4841, 0.8281, 0.7791], ["Hf", 0.2786, 0.0686, 0.4708], ["O", 0.474, 0.5893, 0.7746], ["Hf", 0.2457, 0.426, 0.578], ["O", 0.2618, 0.4341, 0.3967], ["O", 0.8329, 0.6213, 0.6138], ["Hf", 0.8647, 0.7362, 0.8261], ["Hf", 0.8935, 0.864, 0.4848], ["O", 0.4993, 0.8286, 0.2516], ["O", 0.249, 0.5169, 0.5095], ["Hf", 0.2773, 0.6858, 0.6429], ["Hf", 0.4101, 0.4953, 0.6931], ["Hf", 0.7888, 0.6203, 0.6876], ["O", 0.753, 0.6823, 0.5135], ["N", 0.0561, 0.6022, 0.3528], ["Pr", 0.877, 0.376, 0.3473], ["Pr", 0.6309, 0.0483, 0.2541], ["O", 0.2738, 0.562, 0.7073], ["Hf", 0.4896, 0.7407, 0.3184], ["N", 0.9766, 0.877, 0.8875], ["Pr", 0.2697, 0.6124, 0.8002], ["Hf", 0.9212, 0.9533, 0.7292], ["Hf", 0.4231, 0.9398, 0.7375], ["O", 0.8059, 0.8988, 0.2861], ["Pr", 0.0869, 0.2711, 0.4547], ["O", 0.2547, 0.7395, 0.5651], ["O", 0.171, 0.8279, 0.2379], ["Pr", 0.7755, 0.687, 0.3477], ["Pr", 0.6542, 0.7259, 0.5893], ["N", 0.6661, 0.3728, 0.5325], ["Hf", 0.7882, 0.5338, 0.4824], ["N", 0.9071, 0.1604, 0.3833], ["O", 0.0924, 0.9257, 0.4989], ["Pr", 0.053, 0.8415, 0.5976], ["Hf", 0.9281, 0.096, 0.3127], ["O", 0.2427, 0.3389, 0.6512], ["Hf", 0.5677, 0.2507, 0.7064], ["N", 0.9022, 0.6436, 0.757], ["Hf", 0.081, 0.7927, 0.7333], ["Hf", 0.0928, 0.7818, 0.3891], ["O", 0.9906, 0.4957, 0.2539], ["O", 0.8899, 0.9119, 0.5684], ["O", 0.4187, 0.2973, 0.3483], ["O", 0.4241, 0.4469, 0.55], ["O", 0.2339, 0.9884, 0.399], ["O", 0.5525, 0.6117, 0.3166], ["O", 0.9559, 0.6278, 0.8567], ["O", 0.7531, 0.4218, 0.6917], ["Hf", 0.6151, 0.7844, 0.7438], ["Hf", 0.2239, 0.5881, 0.3889], ["O", 0.6279, 0.9435, 0.3484], ["O", 0.6057, 0.1917, 0.6306], ["Hf", 0.1588, 0.6672, 0.2838], ["Hf", 0.7544, 0.999, 0.4198], ["O", 0.233, 0.7988, 0.7774], ["Pr", 0.4815, 0.9027, 0.541], ["N", 0.4505, 0.8732, 0.6655], ["Pr", 0.8265, 0.3919, 0.5991], ["O", 0.4869, 0.1744, 0.4337], ["O", 0.2413, 0.6555, 0.8804], ["Hf", 0.5815, 0.3558, 0.393], ["Hf", 0.6586, 0.2228, 0.4843], ["Pr", 0.8489, 0.4451, 0.7992], ["O", 0.7766, 0.836, 0.4148], ["O", 0.9213, 0.708, 0.4336], ["N", 0.4908, 0.1074, 0.3041], ["O", 0.0285, 0.4324, 0.7705], ["O", 0.4573, 0.3253, 0.6636], ["O", 0.3776, 0.3367, 0.8628], ["O", 0.8635, 0.1987, 0.2758], ["O", 0.2616, 0.8364, 0.3324], ["N", 0.6111, 0.1074, 0.731], ["O", 0.3735, 0.2591, 0.2476], ["O", 0.589, 0.3441, 0.7791], ["Pr", 0.465, 0.5701, 0.4655], ["Pr", 0.2324, 0.0288, 0.2954], ["O", 0.0099, 0.8389, 0.3338], ["O", 0.6798, 0.2853, 0.2266], ["O", 0.9539, 0.5665, 0.527], ["N", 0.2809, 0.5963, 0.3076], ["Pr", 0.4503, 0.2666, 0.5722], ["O", 0.0847, 0.1409, 0.7226], ["Hf", 0.2588, 0.173, 0.6814], ["O", 0.6328, 0.5276, 0.4282], ["O", 0.0659, 0.468, 0.442], ["O", 0.4235, 0.7229, 0.3988], ["O", 0.4129, 0.0676, 0.5239], ["N", 0.7786, 0.8326, 0.7854], ["O", 0.7959, 0.2134, 0.5335], ["Pr", 0.1605, 0.785, 0.8892], ["O", 0.3453, 0.3399, 0.7518], ["O", 0.6112, 0.0247, 0.4576], ["O", 0.397, 0.6002, 0.6205], ["Hf", 0.6638, 0.0546, 0.66], ["N", 0.341, 0.0792, 0.7276], ["N", 0.6168, 0.6373, 0.6873], ["O", 0.0522, 0.9199, 0.7844], ["O", 0.0731, 0.2519, 0.5549], ["Hf", 0.8769, 0.0965, 0.5598], ["O", 0.2238, 0.0769, 0.6154], ["Pr", 0.4502, 0.9769, 0.3834], ["O", 0.2161, 0.7408, 0.4457], ["O", 0.679, 0.9624, 0.5897], ["N", 0.7001, 0.4293, 0.3279], ["Pr", 0.252, 0.1216, 0.8062], ["O", 0.5398, 0.7491, 0.5178], ["N", 0.8838, 0.0423, 0.4837], ["N", 0.7591, 0.3681, 0.4317], ["O", 0.2725, 0.2299, 0.4784], ["Hf", 0.5149, 0.4533, 0.808], ["Hf", 0.5455, 0.2915, 0.278], ["Pr", 0.3101, 0.3874, 0.3051], ["O", 0.1199, 0.1627, 0.303], ["H", 0.8176, 0.8759, 0.2508], ["H", 0.7703, 0.3614, 0.2277], ["H", 0.1213, 0.8099, 0.2055], ["H", 0.9934, 0.4377, 0.2271], ["H", 0.3848, 0.3434, 0.9007], ["H", 0.9434, 0.8503, 0.9252], ["H", 0.4099, 0.0674, 0.8858], ["H", 0.9753, 0.9644, 0.882]]}, "structure_after_r2scan": {"lattice_angstrom": [[11.46, 0.0, 0.0], [-5.73, 9.924, 0.0], [0.0, 0.0, 25.436]], "sites_fractional": [["Mo", 0.1673, 0.6914, 0.0655], ["Se", 0.8334, 0.3588, 0.9995], ["Se", 0.8343, 0.3594, 0.1293], ["Mo", 0.3322, 0.0251, 0.0654], ["Se", 0.0002, 0.6927, 0.0008], ["Se", 0.9987, 0.6903, 0.1301], ["Mo", 0.1665, 0.1922, 0.0663], ["Se", 0.8304, 0.8597, 0.0028], ["Se", 0.8328, 0.8587, 0.1323], ["Mo", 0.3333, 0.5264, 0.0653], ["Se", 0.9997, 0.1914, 0.0008], ["Se", 0.0013, 0.1946, 0.1319], ["Mo", 0.4997, 0.8576, 0.0655], ["Se", 0.167, 0.5254, 0.9995], ["Se", 0.1675, 0.526, 0.1312], ["Mo", 0.4992, 0.3583, 0.0659], ["Se", 0.1654, 0.0257, 0.0006], ["Se", 0.1674, 0.0263, 0.1319], ["Mo", 0.6647, 0.691, 0.0668], ["Se", 0.3326, 0.3584, 0.0006], ["Se", 0.3335, 0.3601, 0.1313], ["Mo", 0.8335, 0.027, 0.0671], ["Se", 0.5004, 0.6918, 1.0], ["Se", 0.4982, 0.6916, 0.1318], ["Mo", 0.6657, 0.1927, 0.0651], ["Se", 0.3332, 0.8587, 1.0], ["Se", 0.334, 0.8585, 0.1308], ["Mo", 0.8319, 0.5246, 0.065], ["Se", 0.4986, 0.1921, 0.9998], ["Se", 0.4982, 0.1908, 0.1307], ["Mo", 0.0001, 0.86, 0.0663], ["Se", 0.6651, 0.5258, 0.0004], ["Se", 0.6658, 0.5236, 0.1316], ["Mo", 0.0013, 0.3599, 0.0653], ["Se", 0.6675, 0.0256, 0.0007], ["Se", 0.6647, 0.0264, 0.1309], ["O", 0.6792, 0.5696, 0.8419], ["Pr", 0.0552, 0.3325, 0.6937], ["Hf", 0.1347, 0.5981, 0.5021], ["O", 0.8649, 0.1942, 0.6403], ["O", 0.1511, 0.7452, 0.6702], ["O", 0.7445, 0.9405, 0.697], ["O", 0.3135, 0.0247, 0.867], ["O", 0.1148, 0.4798, 0.6137], ["N", 0.9581, 0.8407, 0.6817], ["O", 0.4717, 0.8151, 0.7723], ["Hf", 0.2792, 0.0597, 0.4705], ["O", 0.4671, 0.5772, 0.7721], ["Hf", 0.2466, 0.4186, 0.577], ["O", 0.2696, 0.4297, 0.3974], ["O", 0.8498, 0.6194, 0.6144], ["Hf", 0.8609, 0.7298, 0.8251], ["Hf", 0.893, 0.8541, 0.4854], ["O", 0.5042, 0.8225, 0.2496], ["O", 0.2463, 0.5056, 0.5079], ["Hf", 0.2735, 0.6776, 0.6412], ["Hf", 0.4072, 0.4879, 0.6915], ["Hf", 0.8006, 0.6261, 0.687], ["O", 0.7475, 0.6721, 0.5137], ["N", 0.0586, 0.5944, 0.3526], ["Pr", 0.8816, 0.3699, 0.3537], ["Pr", 0.6381, 0.045, 0.2606], ["O", 0.2707, 0.5539, 0.7055], ["Hf", 0.4925, 0.7348, 0.3164], ["N", 0.9699, 0.8553, 0.8916], ["Pr", 0.2668, 0.6034, 0.7993], ["Hf", 0.9154, 0.9501, 0.7299], ["Hf", 0.4138, 0.9297, 0.7312], ["O", 0.8071, 0.8985, 0.2886], ["Pr", 0.089, 0.2649, 0.4557], ["O", 0.248, 0.7313, 0.5643], ["O", 0.1709, 0.8262, 0.2393], ["Pr", 0.7724, 0.6754, 0.3509], ["Pr", 0.6525, 0.7216, 0.5881], ["N", 0.6668, 0.3648, 0.533], ["Hf", 0.7852, 0.5249, 0.4831], ["N", 0.9102, 0.1558, 0.3853], ["O", 0.0929, 0.9139, 0.4993], ["Pr", 0.0581, 0.8372, 0.5965], ["Hf", 0.9355, 0.0952, 0.3145], ["O", 0.2434, 0.3301, 0.6503], ["Hf", 0.5881, 0.2613, 0.7019], ["N", 0.9095, 0.6499, 0.7569], ["Hf", 0.0951, 0.8108, 0.7344], ["Hf", 0.0909, 0.773, 0.3885], ["O", 0.9983, 0.4935, 0.2485], ["O", 0.8902, 0.903, 0.5677], ["O", 0.4197, 0.2821, 0.3472], ["O", 0.4241, 0.4387, 0.5499], ["O", 0.2328, 0.9808, 0.3982], ["O", 0.5528, 0.6038, 0.3153], ["O", 0.947, 0.617, 0.8571], ["O", 0.7727, 0.4225, 0.6914], ["Hf", 0.6086, 0.7724, 0.7415], ["Hf", 0.2285, 0.5812, 0.3882], ["O", 0.6286, 0.9411, 0.3479], ["O", 0.6176, 0.195, 0.6283], ["Hf", 0.1591, 0.6595, 0.2835], ["Hf", 0.7554, 0.9916, 0.4217], ["O", 0.2199, 0.7837, 0.7847], ["Pr", 0.4773, 0.8947, 0.5438], ["N", 0.4495, 0.8702, 0.6585], ["Pr", 0.8368, 0.3888, 0.5974], ["O", 0.4855, 0.1606, 0.4334], ["O", 0.2442, 0.6466, 0.8824], ["Hf", 0.5811, 0.3439, 0.3933], ["Hf", 0.6579, 0.2118, 0.4861], ["Pr", 0.856, 0.4476, 0.7957], ["O", 0.7703, 0.8253, 0.4163], ["O", 0.918, 0.6984, 0.433], ["N", 0.4888, 0.0968, 0.305], ["O", 0.0351, 0.4244, 0.7718], ["O", 0.4535, 0.3029, 0.6642], ["O", 0.3776, 0.3293, 0.8603], ["O", 0.8744, 0.2031, 0.2785], ["O", 0.2606, 0.8273, 0.3333], ["N", 0.5958, 0.0965, 0.7276], ["O", 0.3841, 0.2648, 0.2454], ["O", 0.5992, 0.3447, 0.7757], ["Pr", 0.4646, 0.5605, 0.466], ["Pr", 0.2388, 0.0246, 0.3003], ["O", 0.0063, 0.8286, 0.3338], ["O", 0.6817, 0.2727, 0.2265], ["O", 0.9539, 0.5584, 0.5251], ["N", 0.2838, 0.5899, 0.307], ["Pr", 0.451, 0.2571, 0.5723], ["O", 0.0797, 0.1385, 0.7229], ["Hf", 0.2519, 0.1576, 0.6807], ["O", 0.6289, 0.5165, 0.4276], ["O", 0.0634, 0.4582, 0.4399], ["O", 0.4265, 0.7191, 0.3973], ["O", 0.4147, 0.0622, 0.5245], ["N", 0.7694, 0.8208, 0.7835], ["O", 0.8037, 0.2097, 0.5325], ["Pr", 0.1626, 0.7811, 0.8797], ["O", 0.346, 0.3253, 0.75], ["O", 0.6096, 0.0126, 0.4601], ["O", 0.3958, 0.5928, 0.62], ["Hf", 0.6641, 0.0483, 0.6579], ["N", 0.2917, 0.0325, 0.7289], ["N", 0.6169, 0.6265, 0.6847], ["O", 0.0379, 0.9182, 0.7882], ["O", 0.0757, 0.2438, 0.5543], ["Hf", 0.8806, 0.0894, 0.5597], ["O", 0.2257, 0.0689, 0.6136], ["Pr", 0.4477, 0.9621, 0.3858], ["O", 0.2177, 0.7341, 0.4452], ["O", 0.6804, 0.9564, 0.5888], ["N", 0.7021, 0.4207, 0.329], ["Pr", 0.2377, 0.1205, 0.805], ["O", 0.5318, 0.739, 0.5185], ["N", 0.8867, 0.0339, 0.4837], ["N", 0.7559, 0.3576, 0.4334], ["O", 0.2739, 0.2208, 0.4784], ["Hf", 0.5154, 0.445, 0.8053], ["Hf", 0.548, 0.2831, 0.2785], ["Pr", 0.3176, 0.3839, 0.3061], ["O", 0.1262, 0.1606, 0.3043], ["H", 0.8339, 0.871, 0.2571], ["H", 0.7756, 0.3411, 0.2309], ["H", 0.1087, 0.8024, 0.2104], ["H", 0.9948, 0.4103, 0.2386], ["H", 0.3888, 0.3359, 0.8979], ["H", 0.9244, 0.8084, 0.9257], ["H", 0.3984, 0.0723, 0.8851], ["H", 0.9774, 0.9475, 0.894]]}, "definitions": "The barrier for holes is the channel's valence edge less the insulator's, and that for electrons is the insulator's conduction edge less the channel's. By our own rule, the glass's valence edge passes over one filled level for every 20 anions, which in oxides usually puts it 0.2 to 0.7 eV under the highest, and with nitrogen can put it further. Its conduction edge passes over up to as many empty levels that are spread over fewer than ten atoms.", "run_times": ["r²SCAN and HSE06 on the channel in our DFT code, 2 runs (3 to 12 atoms): 10 to 58 s each on 16 vCPUs (AMD EPYC).", "melt, quench and vibrations of the glass with PET-MAD, 6 runs (100 atoms): 880 to 1,924 s each on 4 vCPUs (AMD EPYC, Intel Xeon).", "r²SCAN relaxation of the glass in our DFT code, 6 runs (100 atoms): 159 to 1,098 s each on 16 vCPUs (AMD EPYC).", "levels of the glass in our DFT code, once with HSE06 and twice with dielectric-dependent PBE0, 6 runs (100 atoms): 478 to 856 s each on 16 vCPUs (AMD EPYC, Intel Xeon).", "melt and quench of the film with PET-MAD, 16 runs (130 atoms): 857 to 2,210 s each on 4 vCPUs (AMD EPYC, Intel Xeon).", "relaxation of the sheet on the film with PET-MAD and D3, 16 runs (166 atoms): 291 to 896 s each on 4 vCPUs (AMD EPYC, Intel Xeon).", "r²SCAN+rVV10 relaxation of the stack in our DFT code, 16 runs (166 atoms): 149 to 264 s each on 16 vCPUs (AMD EPYC, Intel Xeon)."]}